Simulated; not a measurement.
{"material": "A free film of wurtzite (P6₃mc) ZnO with (0001) faces, 6 layers of cations thick, in a 2×2 cell, at its crystal's own lattice, with 3 × (NH2⁻ added on the polarisation's positive face and H⁺ added on its negative one) in the cell", "series": ["A free film of a compound in the phase wurtzite (P6₃mc) with (0001) faces, 6 layers of cations thick, in a 2×2 cell, at its crystal's own lattice, with 3 × (NH2⁻ added on the polarisation's positive face and H⁺ added on its negative one) in the cell. What changes is the compound.", "A free film of wurtzite (P6₃mc) ZnO with (0001) faces, 6 layers of cations thick, in a 2×2 cell, at its crystal's own lattice. What changes is what cancels the polarisation's bound charge.", "A free film of wurtzite (P6₃mc) ZnO with (0001) faces, 6 layers of cations thick, in a 2×2 cell, at its crystal's own lattice, with n × (NH2⁻ added on the polarisation's positive face and H⁺ added on its negative one) in the cell. What changes is the number n."], "method": "Plane-wave PAW DFT in VASP 6.6.1, with static nuclei and a 600 eV cutoff, on a neutral periodic film of Zn24O24H9N3 with 14 Å of vacuum and a dipole correction. It was cut from the crystal's r²SCAN+rVV10 structure (indexed on a cell of 3.231, 3.231 and 5.200 Å at 90.0°, 90.0° and 120.0°), with a face of 6.461 × 6.461 Å at 60.0°. Energies are on a 3×3 k-mesh. There is no vibrational energy, substrate or electrode. The learned potential PET-MAD, with an electrostatic term of ours, relaxed 1062 arrangements of a face on 1 cut of the crystal, with the inside held, and then 32 whole films. With its steps, r²SCAN+rVV10 relaxed 3 structures, and this is the lowest that keeps the phase. The others ended +0.07 and +0.07 eV from it. No larger cell was searched, and no other phase unless the film fell into it. Its cations were cut only as they can be in the face's smallest cell. Every atom was free, with no symmetry. The other functionals' values are single points on that structure and on its crystal's. By our own marks, a film keeps its phase if at most a twentieth of its middle layers' bonds break, as few are new, and as vectors they lie within 0.28 Å of the crystal's on average. A bond that moves by over 1.2 Å counts as broken.", "known_errors": ["We have no measured energy for this sort of ending.", "The crystals' ionisation energies in HSE06, one-shot or self-consistent, against 9 from photoemission on oxides and GaN: 7% off on average (our mark is 10%), and 3 are too large in size; the changes between them are 71% off (mark 50%), and 24 of 27 go the right way. This missed our marks.", "A search with twice the effort, from another seed, found a lower form, by over 0.02 J/m², in 3 of 34 films with an ending or moved ions that keep their phase. The largest gain was 0.09 J/m², or 8% of their mean surface energy.", "The records give the forms so found, but a film with no such start may have missed as much.", "With hydrogen on the faces, the levels depend on which of several nearly tied arrangements is lowest. In 33 of our first 94 watered films with several forms, those within 0.1 eV of each other differed by over 0.5 eV in the vacuum's step, and by up to 1.9 eV, or 30% of an ionisation energy.", "In PBEsol, Quantum ESPRESSO's energies for each area differ from VASP's by 1.1% on average, in 82 of our bare films.", "On average over the 27 of our bare ZnO films that had both, one-shot HSE06 differs from self-consistent HSE06 by 0.4% in the energy for each area, +0.32 eV (+5.0%) in the ionisation energy and +0.09 eV (+3.4%) in the gap."], "doubts": ["Some of these results are doubtful; see the notes after them."], "thickness_at_the_crystal's_density_nm": 1.56, "r²SCAN+rVV10_phase": "Of the 48 bonds that its middle has as cut, it has broken 0, and it has made 0 new. As vectors they lie 0.10 Å from the crystal's. The coordination there is 4.0. So it keeps its phase.", "energies": {"about": "The film's energy over that of its crystal and the gases, for the area of its two faces, so it's their mean. The cell takes up 3 NH3, as free molecules at 0 K.", "excess_energy_J_per_m2": {"r²SCAN+rVV10": 1.142, "r²SCAN": 1.068, "PBEsol": 0.924, "LDA": 0.915, "spread_as_percent_of_the_main_value": 20}, "the_compound's_usual_phase": "wurtzite (P6₃mc)", "the_film's_energy_over_that_phase's_crystal_and_the_gases_meV_per_cation": {"r²SCAN+rVV10": 214.8, "r²SCAN": 200.8, "PBEsol": 173.7, "LDA": 172.0}, "energy_of_the_change_from_the_bare_film_eV": {"for": "each pair of charges", "r²SCAN+rVV10": -1.278, "r²SCAN": -1.178, "PBEsol": -1.102, "LDA": -1.125, "methods_agree_on_the_sign": "yes"}}, "r²SCAN+rVV10_stress": {"about": "The film's stress beyond its crystal's, as the mean of its two faces. It's positive where a face would shrink, and x is along the cell's first axis.", "excess_stress_N_per_m": {"xx": 2.21, "yy": 2.21, "xy": 0.0}}, "r²SCAN+rVV10_polarisation": {"the_crystal's_bound_charge_by_formal_charges": "1.92 e on each face of the cell (85 μC/cm²), positive on the top", "opposite_charge_of_the_moved_ions_e": 3, "cations'_mean_shift_against_the_anions_along_x_y_and_the_normal_A": {"in_the_crystal": [0.0, 0.0, 0.624], "in_the_film's_middle": [0.0, 0.001, 0.724]}, "about_that_shift": "The film's is the crystal's, plus the mean change in each middle cation's offset from the centre of the 5 anions that are its nearest in the unstrained crystal.", "that_shift_in_the_middle_along_the_crystal's_as_percent_of_it": 116}, "levels_eV": {"the_top's_vacuum_over_the_bottom's": {"r²SCAN+rVV10": 2.47, "r²SCAN": 2.57, "PBEsol": 2.35, "LDA": 2.18}, "a_triplet's_energy_over_this_state_in_r²SCAN+rVV10": "about 0.7. "}, "r²SCAN+rVV10_structure": {"about": "Coordinations are Hoppe's effective ones, with their weighted bond lengths. An anion's charge is Bader's, with its hydrogens'. A face's anions are those down to 1.2 Å under its outer layer of cations.", "space_group_within_0.05_A": "P3", "its_cut_leaves_two_like_faces": false, "the_crystal": {"coordination": 4.0, "bond_A": 1.969, "bader_charge_e": 1.27, "anions": ["8 O on 4 cations at 1.97 Å, -1.27 e"]}, "layers_of_cations_from_the_top": {"coordination": [4.4, 3.9, 4.0, 4.0, 3.9, 3.8], "bond_A": [2.057, 1.974, 1.975, 1.975, 1.978, 1.97], "bader_charge_e": [1.26, 1.26, 1.26, 1.26, 1.25, 1.23]}, "spacings_between_them_A": [2.701, 2.639, 2.636, 2.637, 2.645], "their_changes_from_the_crystal's_percent": [3.9, 1.5, 1.4, 1.4, 1.7], "each_face's_anions_and_any_foreign_ones_inside": {"top": ["3 NH2 on 2 cations at 2.08 Å, -0.53 e", "4 O on 4 cations at 2.02 Å, -1.23 e"], "bottom": ["1 O on 3 cations at 1.91 Å, -1.26 e", "3 OH on 3 cations at 2.05 Å, -0.72 e"]}, "cell_A": [[6.461, 0.0, 0.0], [3.231, 5.596, 0.0], [0.0, 0.0, 31.2]], "fractional_positions": {"H": "0.5715 0.6595 0.7751; 0.7702 0.0681 0.7751; 0.1630 0.2665 0.7751; 0.0280 0.5522 0.7658; 0.4209 0.5244 0.7658; 0.0559 0.9177 0.7658; 0.3345 0.8300 0.2249; 0.3344 0.3336 0.2249; 0.8382 0.8300 0.2249", "N": "0.0946 0.3902 0.7512; 0.5163 0.5912 0.7512; 0.8937 0.0131 0.7512", "Zn": "0.8347 0.3316 0.7181; 0.8379 0.8640 0.6995; 0.3673 0.7959 0.6995; 0.2993 0.3343 0.6995; 0.6805 0.6617 0.6182; 0.6589 0.1768 0.6182; 0.1656 0.1553 0.6182; 0.1681 0.6648 0.6157; 0.8347 0.3317 0.5330; 0.3325 0.3307 0.5330; 0.3380 0.8295 0.5330; 0.8336 0.8349 0.5330; 0.1680 0.6653 0.4486; 0.6674 0.1661 0.4485; 0.1677 0.1647 0.4485; 0.6687 0.6650 0.4485; 0.3364 0.3291 0.3640; 0.8329 0.8330 0.3640; 0.3367 0.8326 0.3640; 0.8353 0.3317 0.3639; 0.1691 0.6644 0.2804; 0.6807 0.6414 0.2788; 0.1459 0.1761 0.2788; 0.6806 0.1761 0.2788", "O": "0.7053 0.6671 0.6792; 0.6287 0.2018 0.6792; 0.1705 0.1253 0.6792; 0.1682 0.6647 0.6769; 0.8350 0.3313 0.5944; 0.3259 0.3290 0.5944; 0.3464 0.8223 0.5944; 0.8324 0.8427 0.5944; 0.1681 0.6650 0.5101; 0.6655 0.1678 0.5099; 0.1677 0.1625 0.5099; 0.6709 0.6647 0.5099; 0.3340 0.3319 0.4254; 0.8347 0.8325 0.4254; 0.3353 0.8312 0.4254; 0.8347 0.3319 0.4252; 0.1686 0.6649 0.3408; 0.1698 0.1641 0.3401; 0.6682 0.6661 0.3401; 0.6679 0.1645 0.3401; 0.3363 0.8317 0.2560; 0.3362 0.3301 0.2560; 0.8347 0.8317 0.2559; 0.8357 0.3312 0.2535"}}, "notes_on_the_results": {"doubts": ["The relaxation of the film didn't fully settle, and a force of 0.03 eV/Å is left.", "The gap of the film is closed in r²SCAN+rVV10, so electrons may have moved between its faces or into empty states. Its k-mesh is then too coarse, so its energies and the vacuum's step are unsure, and no band edge is given.", "By formal charges, the crystal's polarisation and any moved ions leave over 11 μC/cm² on each face. So its energy and stress include those of the field and the changed polarisation throughout it, and aren't its faces' own.", "The bare film that its change counts from is only metastable, 0.14 J/m² over one that has left the phase, in r²SCAN+rVV10."]}, "run_times": ["a crystal's r²SCAN+rVV10 relaxation in VASP, with steps from PET-MAD (4 atoms): 283 s on 8 vCPUs (AMD EPYC).", "a search of the faces with the learned potential PET-MAD, 5 runs (12 to 60 atoms): 183 to 451 s each on 16 vCPUs (AMD EPYC, Intel Xeon).", "a film's r²SCAN+rVV10 relaxation in VASP, with steps from PET-MAD, 7 runs (60 atoms): 2,278 to 7,269 s each on 32 vCPUs (AMD EPYC, Intel Xeon).", "relaxations with the learned potential PET-MAD, 2 runs (12 to 60 atoms): 30 to 34 s each on 8 vCPUs (AMD EPYC).", "a film's single points in VASP, in r²SCAN+rVV10, r²SCAN, PBEsol and the LDA, with Bader's charges by critic2 (60 atoms): 2,870 s on 32 vCPUs (AMD EPYC).", "a film's r²SCAN+rVV10 single point in VASP, as a triplet (60 atoms): 982 s on 32 vCPUs (Intel Xeon).", "a crystal's single points in VASP, in r²SCAN+rVV10, r²SCAN, PBEsol and the LDA, with Bader's charges by critic2 (16 atoms): 358 s on 16 vCPUs (Intel Xeon).", "a crystal's single points in VASP, in r²SCAN+rVV10, r²SCAN, PBEsol and the LDA, with Bader's charges by critic2, 2 runs (4 atoms): 164 to 258 s each on 8 vCPUs (AMD EPYC).", "a film's r²SCAN+rVV10 relaxation in VASP, with steps from PET-MAD, 10 runs (12 atoms): 324 to 2,549 s each on 8 vCPUs (AMD EPYC, Intel Xeon).", "a film's single points in VASP, in r²SCAN+rVV10, r²SCAN, PBEsol and the LDA, with Bader's charges by critic2 (12 atoms): 905 s on 8 vCPUs (AMD EPYC).", "a film's r²SCAN+rVV10 single point in VASP, as a triplet (12 atoms): 965 s on 8 vCPUs (AMD EPYC).", "a molecule's r²SCAN+rVV10 relaxation in VASP, and its single points in the other functionals (4 atoms): 344 s on 16 vCPUs (Intel Xeon).", "a crystal's one-shot HSE06 single point in VASP, after one in r²SCAN+rVV10 (4 atoms): 370 s on 8 vCPUs (AMD EPYC).", "a crystal's one-shot HSE06 single point in VASP, after one in r²SCAN+rVV10 (16 atoms): 521 s on 16 vCPUs (AMD EPYC)."]}